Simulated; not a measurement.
{"stack_from_the_bottom_up": "NiAl(110) | Al-terminated CuAl2(110)", "subject": "The electrical resistance and the adhesion of a clean, sharp join of two conductors, as at the floor of a via in a chip's wiring.", "series": ["Sharp joins with NiAl(110) (what changes is the other conductor, and with it the match of the lattices)", "Sharp joins with Al-terminated CuAl2(110) (what changes is the other conductor, and with it the match of the lattices)"], "method": {"structure": "Plane-wave PAW r²SCAN in our DFT code, at 0 K, with a smooth cutoff centred on 480 eV and no spin–orbit coupling. The slab has 132 atoms and 81 Å², with vacuum beyond it and a dipole correction. Its crystals share one plane lattice, at which each bulk was relaxed along the normal. Each lead's outer planes keep that bulk's spacing, and the upper ones move as one block. The rest was relaxed with 12 k-points in the plane and 0.2 eV of Gaussian smearing, without spin.", "search": "The learned potentials PET-MAD-XS and PET-MAD proposed forms, in 810 relaxations and short anneals. Those varied each crystal's translation and twin, and the number of each lead's atoms at its face (by whole formula units), which come from or go to its bulk. The first, independent searches ended 0.00 and 0.09 J/m² over PET-MAD's lowest, and others went on from their forms, so a lower one may well exist. r²SCAN relaxed 6 forms, and the lowest that kept both leads' crystals whole is given. The faces, their terminations and orientation, and the repeat were chosen, and not searched. The interfaces were kept sharp, so mixing and reaction weren't tried.", "resistance": "Landauer transmission at zero bias between two semi-infinite perfect crystals, from plane-wave PAW DFT in our DFT code, in r²SCAN, PBEsol and LAK (the meta-GGA of Lebeda, Aschebrock and Kümmel), all on one structure. The junction's potential comes from a slab of 262 atoms, with about 15 Å or more of each crystal, k-points that span 38 Å or more, a Gaussian smearing of 0.1 eV and no search for lower electronic states. Each crystal's potential comes from a bulk run of its own. The plane waves fade out smoothly around 480 eV in r²SCAN, 360 eV in PBEsol and 570 eV in LAK. The conductance per area, G, is averaged over the electrons' energies at 300 K, with the atoms at rest, and is summed over 62 inequivalent k-points in r²SCAN, on a fixed mesh of 12×10. With G₁ and G₂ the perfect crystals' ballistic conductances, the specific resistance is 1/G − (1/G₁ + 1/G₂)/2, a formula that takes the arriving electrons' directions to be randomised. 1 fΩ m² is 10⁻¹⁵ Ω m².", "adhesion": "The work of adhesion parts two materials. A bare lead is left with a perfect, pure face, for which any atoms come from or go to its bulk. Each half keeps the stack's plane lattice, and was shaken and relaxed by r²SCAN, with no search for reconstructions. The energies are single points with 20 k-points and 0.15 eV of smearing, extrapolated to none, each with a search for lower electronic states, which tries other magnetic orders in r²SCAN only. PBEsol and RPBE use r²SCAN's structures, scaled evenly to their own mean volume of the two leads."}, "checks_and_errors": {"resistance": "This method missed its lab check. On sharp joins of 27 pairs of elemental metals, the main method differed from the resistances measured in cold, mostly sputtered multilayers by a factor of 1.8 on average, with 16 too high, and several off by over threefold. A magnet counted by a quarter of the sum of its two spins' resistances. Without the 4 pairs that mix most in those samples the mean factor was 1.6. Where two pairs' measurements differ by over 75%, it ordered them rightly 83% of the time. Through a layer of h-BN it was many orders of magnitude under the one measurement, whose transferred sheet may not have been in clean contact. We found no usable measurement for a conducting liner, a residue or a compound's join. As a second code, SIESTA with TBtrans repeated 88 of our smaller junctions in PBEsol, on the same structures and by the same formula. Of those, 53 had a liner or residue, and 81 were drawn at random. It gave no result on 2 more. It hadn't finished 2 more. Our DFT code's whole resistance differed from SIESTA's by a median 1.9%, and by at most 17%.", "adhesion": "Works of adhesion missed our lab check, on 12 similar pairs, nearly all with Cu. Clean cells at 0 K differed from the measurements, most of which were made hot, by 99% of their size on average (10 too high).", "our_tests_of_these_stacks": "In 12 stacks, longer leads with refined k-points moved the resistance by under 4%, but by 9% through graphene. In eight, denser k-points moved the work by under 1%. Relaxing 4 Å more of each lead moved the work by up to 3%, and the resistance by up to 4% in six joins and by 5, 9 and 21% through three crystalline films. In 12 joins drawn at random, a search of twice the effort from another seed found a form over 0.01 J/m² lower once, by 0.02 J/m². Another orientation can change both values far more. ", "limits": "A real join is often rough, mixed or contaminated. A small repeat has no widely spaced misfit dislocations, and fixes the crystals' orientation and strain."}, "layers_in_r²SCAN": {"lower NiAl": {"crystal": "CsCl type", "surface_cells": 7, "principal_strains_in_the_plane_percent": [2.6, -2.3], "strain_along_the_normal_percent": -0.7}, "upper CuAl2": {"crystal": "θ phase", "surface_cells": 4, "principal_strains_in_the_plane_percent": [2.4, -2.5], "strain_along_the_normal_percent": 0.0, "least_angle_between_its_closest_rows_and_those_of_the_crystal_below_deg": 0}, "atoms_added_to_the_lower_and_the_upper_lead's_perfect_face": [-2, 0]}, "resistance": {"by_method": {"r²SCAN": {"specific_resistance_fOhm_m2": 0.949, "conductance_per_fOhm_m2": 0.4975, "perfect_crystal's_ballistic_conductance_per_fOhm_m2": {"lower NiAl": 1.03, "upper CuAl2": 0.871}, "percent_of_channels_reflected": {"lower NiAl": 51.5, "upper CuAl2": 42.9}, "percent_that_must_reflect_for_want_of_a_channel_at_the_same_wavevector_of_this_cell": {"lower NiAl": 17.0, "upper CuAl2": 2.0}, "change_in_the_resistance_on_every_other_k_point_percent": -4.5}, "PBEsol": {"specific_resistance_fOhm_m2": 0.926, "conductance_per_fOhm_m2": 0.5064, "perfect_crystal's_ballistic_conductance_per_fOhm_m2": {"lower NiAl": 1.03, "upper CuAl2": 0.887}, "percent_of_channels_reflected": {"lower NiAl": 50.9, "upper CuAl2": 42.9}, "percent_that_must_reflect_for_want_of_a_channel_at_the_same_wavevector_of_this_cell": {"lower NiAl": 17.0, "upper CuAl2": 3.0}, "change_in_the_resistance_on_every_other_k_point_percent": -3.6}, "LAK": {"specific_resistance_fOhm_m2": 0.988, "conductance_per_fOhm_m2": 0.4859, "perfect_crystal's_ballistic_conductance_per_fOhm_m2": {"lower NiAl": 1.03, "upper CuAl2": 0.856}, "percent_of_channels_reflected": {"lower NiAl": 52.8, "upper CuAl2": 43.2}, "percent_that_must_reflect_for_want_of_a_channel_at_the_same_wavevector_of_this_cell": {"lower NiAl": 19.0, "upper CuAl2": 2.0}, "program's_estimate_of_the_k_sum's_error_in_the_conductance_percent": 0.6}}, "range_across_methods_as_percent_of_their_mean": 6.5, "what_it_adds_to_a_via_of_10_by_10_nm_in_r²SCAN_ohm": 9.49, "specific_resistance_if_the_join_scattered_every_electron_at_random_from_r²SCAN's_leads_fOhm_m2": 1.06}, "adhesion": {"lower NiAl | upper CuAl2": {"work_of_adhesion_J_m2": {"r²SCAN": 2.36, "PBEsol": 2.51, "RPBE": 1.85}, "work_functions_of_the_parted_faces_in_r²SCAN_eV": {"lower half": 4.85, "upper half": 4.36}}}, "other_low_forms": [{"r²SCAN_energy_over_the_given_form_J_m2": 0.032, "atoms_added_to_the_lower_and_the_upper_lead's_perfect_face": [-4, 0], "r²SCAN_specific_resistance_fOhm_m2": 0.996, "doubts": ["Some of these results are doubtful; see the notes after them."], "notes_on_the_results": {"doubts": ["In r²SCAN: a crystal's potential in the slab strays from its bulk's by over 0.15 eV somewhere, so the slab may be too short."]}}], "with_copper_for_comparison": {"Cu(111) | NiAl(110)": {"specific_resistance_fOhm_m2": {"r²SCAN": 0.364, "PBEsol": 0.358, "LAK": 0.374}, "work_of_adhesion_J_m2": {"r²SCAN": 2.78, "PBEsol": 2.93, "RPBE": 2.12}}, "Cu(111) | Al-terminated CuAl2(110)": {"work_of_adhesion_J_m2": {"r²SCAN": 2.43, "PBEsol": 2.59, "RPBE": 1.79}}}, "bonds_and_charges_in_r²SCAN": {"lower NiAl | upper CuAl2": {"about": "The upper CuAl2's first layer here also takes in atoms from beneath its outermost ones, and the spacing counts from the mean height of them all.", "their_ranges_of_heights_A": [0.35, 1.68], "pairs_of_the_two_materials": {"Al-Al": {"shortest_A": 2.61, "within_2.9_A": {"per_nm2": 9.8, "mean_A": 2.75}}, "Al-Cu": {"shortest_A": 2.49, "within_3.04_A": {"per_nm2": 12.3, "mean_A": 2.57}}, "Ni-Al": {"shortest_A": 2.44, "within_3.01_A": {"per_nm2": 14.8, "mean_A": 2.57}}, "Ni-Cu": {"shortest_A": 2.49, "within_3.14_A": {"per_nm2": 14.8, "mean_A": 2.62}}}, "atoms_at_the_interface": {"lower NiAl": {"Al": {"atoms": 6, "mean_bader_charge_e": 1.8}, "Ni": {"atoms": 6, "mean_bader_charge_e": -1.85}}, "upper CuAl2": {"Al": {"atoms": 4, "mean_bader_charge_e": 1.52}}}}, "the leads' deeper relaxed planes": {"lower NiAl": {"Al": {"atoms": 14, "mean_bader_charge_e": 1.95}, "Ni": {"atoms": 14, "mean_bader_charge_e": -1.95}}, "upper CuAl2": {"Al": {"atoms": 16, "mean_bader_charge_e": 1.12}, "Cu": {"atoms": 8, "mean_bader_charge_e": -2.17}}}, "net_bader_charge_e_per_nm2": {"lower NiAl": -0.6, "upper CuAl2": 0.6}}, "notes": ["In r²SCAN, PBEsol and LAK: a crystal's potential in the slab strays from its bulk's by over 0.15 eV somewhere, so the slab may be too short."], "structure": {"about": "The relaxed slab. Its first 28 atoms and its next 28 are perfect crystal, which the lower and the upper lead continue.", "cell_A": [[8.474, 0.0, 0.0], [-0.5651, 9.5994, 0.0], [0.0, 0.0, 33.0]], "atoms_A": [["Al", 2.381, 0.686, 8.51], ["Al", 5.528, 8.914, 8.51], ["Al", 0.767, 7.542, 8.51], ["Al", 4.479, 6.171, 8.51], ["Al", -0.283, 4.8, 8.51], ["Al", 3.43, 3.428, 8.51], ["Al", 7.142, 2.057, 8.51], ["Ni", 1.049, 2.743, 8.51], ["Ni", 4.762, 1.371, 8.51], ["Ni", 0.0, 0.0, 8.51], ["Ni", 3.147, 8.228, 8.51], ["Ni", 6.86, 6.857, 8.51], ["Ni", 2.098, 5.485, 8.51], ["Ni", 5.811, 4.114, 8.51], ["Al", 0.525, 1.371, 6.5], ["Al", 4.237, 0.0, 6.5], ["Al", 7.384, 8.228, 6.5], ["Al", 2.623, 6.857, 6.5], ["Al", 6.335, 5.485, 6.5], ["Al", 1.574, 4.114, 6.5], ["Al", 5.286, 2.743, 6.5], ["Ni", 7.667, 3.428, 6.5], ["Ni", 2.905, 2.057, 6.5], ["Ni", 6.618, 0.686, 6.5], ["Ni", 1.291, 8.914, 6.5], ["Ni", 5.004, 7.542, 6.5], ["Ni", 0.242, 6.171, 6.5], ["Ni", 3.954, 4.8, 6.5], ["Al", 7.669, 3.43, 21.585], ["Al", 3.29, 5.83, 21.585], ["Al", 7.386, 8.23, 21.585], ["Al", 3.573, 1.03, 21.585], ["Al", 0.476, 5.748, 22.937], ["Al", 4.572, 8.147, 22.937], ["Al", 0.758, 0.948, 22.937], ["Al", 4.854, 3.348, 22.937], ["Al", 2.009, 3.512, 22.937], ["Al", 6.105, 5.912, 22.937], ["Al", 1.726, 8.312, 22.937], ["Al", 6.387, 1.113, 22.937], ["Al", 3.29, 5.83, 24.289], ["Al", 7.386, 8.23, 24.289], ["Al", 3.573, 1.03, 24.289], ["Al", 7.669, 3.43, 24.289], ["Cu", 5.479, 4.63, 25.044], ["Cu", 1.101, 7.03, 25.044], ["Cu", 5.197, 9.43, 25.044], ["Cu", 1.384, 2.23, 25.044], ["Cu", 3.432, 3.43, 25.074], ["Cu", 7.527, 5.83, 25.074], ["Cu", 3.149, 8.23, 25.074], ["Cu", 7.81, 1.03, 25.074], ["Al", 1.242, 4.63, 25.829], ["Al", 5.338, 7.03, 25.829], ["Al", 0.96, 9.43, 25.829], ["Al", 5.621, 2.23, 25.829], ["Al", 2.554, 6.763, 14.441], ["Al", 6.32, 5.506, 14.462], ["Al", 1.556, 4.106, 14.507], ["Al", 5.306, 2.75, 14.507], ["Al", 0.541, 1.35, 14.463], ["Al", 4.307, 0.094, 14.441], ["Ni", 6.66, 0.737, 14.415], ["Ni", 1.4, 8.934, 14.762], ["Ni", 4.896, 7.522, 14.764], ["Ni", 0.201, 6.119, 14.415], ["Ni", 3.993, 4.775, 14.435], ["Ni", 2.868, 2.082, 14.435], ["Al", 5.532, 8.874, 12.573], ["Al", 0.764, 7.582, 12.573], ["Al", 4.481, 6.209, 12.538], ["Al", 8.165, 4.751, 12.53], ["Al", 3.431, 3.428, 12.481], ["Al", 7.17, 2.105, 12.53], ["Al", 2.38, 0.647, 12.538], ["Ni", 4.805, 1.393, 12.506], ["Ni", 7.88, 9.573, 12.568], ["Ni", 3.148, 8.228, 12.528], ["Ni", 6.89, 6.882, 12.568], ["Ni", 2.056, 5.463, 12.506], ["Ni", 5.768, 4.137, 12.455], ["Ni", 1.093, 2.719, 12.455], ["Al", 3.673, 9.589, 10.519], ["Al", 7.385, 8.228, 10.526], ["Al", 2.623, 6.867, 10.519], ["Al", 6.347, 5.506, 10.512], ["Al", 1.575, 4.113, 10.49], ["Al", 5.285, 2.743, 10.49], ["Al", 0.514, 1.351, 10.512], ["Ni", 2.907, 2.035, 10.504], ["Ni", 6.605, 0.678, 10.515], ["Ni", 1.276, 8.91, 10.531], ["Ni", 5.019, 7.546, 10.531], ["Ni", 0.256, 6.179, 10.515], ["Ni", 3.954, 4.822, 10.504], ["Ni", 7.667, 3.428, 10.529], ["Al", 7.668, 3.43, 15.871], ["Al", 3.431, 3.429, 16.387], ["Al", 7.385, 8.228, 14.84], ["Al", 3.148, 8.229, 16.519], ["Cu", 1.327, 2.362, 16.598], ["Cu", 5.534, 4.496, 16.598], ["Cu", 1.063, 7.099, 16.547], ["Cu", 5.234, 9.359, 16.547], ["Cu", 7.772, 1.043, 16.617], ["Cu", 3.487, 1.015, 16.66], ["Cu", 7.562, 5.818, 16.617], ["Cu", 3.374, 5.843, 16.66], ["Al", 5.683, 2.137, 17.449], ["Al", 1.178, 4.723, 17.448], ["Al", 5.551, 7.021, 17.274], ["Al", 0.744, 9.438, 17.271], ["Al", 6.935, 4.558, 18.716], ["Al", 2.477, 6.94, 18.76], ["Al", 6.618, 9.35, 18.698], ["Al", 2.725, 2.184, 18.749], ["Al", -0.073, 2.302, 18.716], ["Al", 4.137, 4.675, 18.749], ["Al", -0.321, 7.11, 18.698], ["Al", 3.82, 9.518, 18.76], ["Al", 1.22, 4.63, 20.114], ["Al", 5.365, 7.034, 20.05], ["Al", 0.933, 9.425, 20.049], ["Al", 5.643, 2.23, 20.114], ["Cu", 3.431, 3.43, 20.786], ["Cu", 7.528, 5.836, 20.817], ["Cu", 3.149, 8.23, 20.779], ["Cu", 7.809, 1.023, 20.817], ["Cu", 1.373, 2.222, 20.849], ["Cu", 5.49, 4.638, 20.849], ["Cu", 1.091, 7.042, 20.85], ["Cu", 5.207, 9.418, 20.85]]}, "run_times": ["r²SCAN relaxation of a bulk crystal, in our DFT code (2 atoms): 6 s on 8 vCPUs (AMD EPYC).", "r²SCAN relaxation of a bulk crystal, in our DFT code (6 atoms): 17 s on 16 vCPUs (Intel Xeon).", "r²SCAN relaxation of the bulk crystals on their common plane lattice, in our DFT code (6 atoms): 70 s on 16 vCPUs (AMD EPYC).", "search for the stack's forms with the learned potentials PET-MAD-XS and PET-MAD, 4 runs (132 atoms): 524 to 840 s each on 16 vCPUs (AMD EPYC, Intel Xeon).", "r²SCAN relaxation of the stack, in our DFT code, 6 runs (128 to 134 atoms): 211 to 435 s each on 16 vCPUs (AMD EPYC, Intel Xeon).", "r²SCAN single point of a strained bulk crystal, in our DFT code (2 atoms): 59 s on 16 vCPUs (AMD EPYC).", "r²SCAN single point, in our DFT code, 2 runs (130 to 132 atoms): 43 to 46 s each on one H100.", "r²SCAN relaxation of one of the parted halves, in our DFT code, 2 runs (64 to 70 atoms): 92 to 216 s each on 16 vCPUs (AMD EPYC, Intel Xeon).", "r²SCAN single point, in our DFT code, 2 runs (64 to 70 atoms): 351 to 878 s each on 16 vCPUs (AMD EPYC, Intel Xeon).", "PBEsol relaxation of a bulk crystal, in our DFT code (2 atoms): 8 s on 8 vCPUs (AMD EPYC).", "PBEsol relaxation of a bulk crystal, in our DFT code (6 atoms): 40 s on 16 vCPUs (Intel Xeon).", "PBEsol single point, in our DFT code, 2 runs (64 to 70 atoms): 233 to 638 s each on 16 vCPUs (Intel Xeon, Intel Xeon 6975P-C).", "RPBE relaxation of a bulk crystal, in our DFT code (2 atoms): 11 s on 8 vCPUs (AMD EPYC).", "RPBE relaxation of a bulk crystal, in our DFT code (6 atoms): 26 s on 16 vCPUs (AMD EPYC).", "RPBE single point, in our DFT code, 2 runs (64 to 70 atoms): 173 to 225 s each on 16 vCPUs (AMD EPYC).", "PBEsol single point, in our DFT code (132 atoms): 40 s on one H100.", "RPBE single point, in our DFT code (132 atoms): 33 s on one H100.", "PBEsol single point of a strained bulk crystal, in our DFT code (2 atoms): 99 s on 16 vCPUs (Intel Xeon).", "RPBE single point of a strained bulk crystal, in our DFT code (2 atoms): 27 s on 16 vCPUs (AMD EPYC).", "r²SCAN transmission in our DFT code, 2 runs (260 to 262 atoms): 91 to 102 s each on one H100.", "PBEsol transmission in our DFT code (262 atoms): 71 s on one H100.", "LAK transmission in our DFT code, 2 runs (262 atoms): 164 to 668 s each on one H100."]}